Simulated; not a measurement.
{"formula": "C14H16N14Zn", "space_group": "C2/m", "property": "Seebeck coefficient against doping and temperature", "of": {"carriers": "electrons"}, "method": {"name": "Boltzmann equation at a constant relaxation time, on HSE06's bands with spin–orbit coupling, as our own script fitted them to its levels and r²SCAN's", "program": "The DFT code and BoltzTraP2 26.3.1", "known_error": "In our only tests with gaps over 1 eV in r²SCAN, on three oxides and TiCoSb, whose gaps reach 2.2 eV, it fell short of all 14 measured coefficients, typically by a third."}, "notes": ["BoltzTraP2 interpolated the bands from 67 k-points that symmetry leaves distinct, and misses further points near the edges by about 1 meV.", "Each mass is that of one parabolic band with as many electrons and the same conductivity or Seebeck coefficient.", "The values without an axis are for grains of all orientations side by side. In so low a symmetry the axes are the conductivity's principal ones, which are found anew at each doping and temperature.", "While one sign of carrier conducts, the coefficient depends on how the relaxation time changes with energy, and not on its length. The second set of values has scattering in proportion to the density of states, which in doped crystals missed measurements by more, nearly always falling short, and sometimes had the wrong sign.", "The highest power factor is sought among the dopings of 10¹⁷ to 10²¹ per cm³ that give the coefficient the carriers' own sign, and leave the Fermi level within 0.5 eV of the gap.", "Doping only moves the Fermi level in the static crystal's bands, which is crude at 10²¹ per cm³. Phonon drag and polarons are left out, and whether the crystal can be so doped or so heated isn't calculated.", "The remaining notes are on the crystal's structure and ground state.", "r²SCAN makes azides too stable beside N₂. So an azide can seem stable though the real one would release energy by giving off N₂.", "The gap in r²SCAN+rVV10 is typically 20 to 30% too narrow, by our tests."], "structure": {"cell": {"a": 16.014, "b": 9.037, "c": 6.915, "beta": 109.72}, "sites": [["Zn", "2a", 0, 0, 0], ["C", "4i", 0.2841, 0, 0.9599], ["C", "8j", 0.0943, 0.192, 0.7516], ["C", "8j", 0.1243, 0.2786, 0.0586], ["C", "8j", 0.1466, 0.3131, 0.7639], ["N", "4i", 0.0783, 0, 0.3205], ["N", "4i", 0.1566, 0, 0.3883], ["N", "4i", 0.234, 0, 0.4602], ["N", "8j", 0.0812, 0.171, 0.9364], ["N", "8j", 0.1651, 0.3674, 0.9599], ["H", "4i", 0.2252, 0, 1.005], ["H", "4i", 0.265, 0, 0.7928], ["H", "8j", 0.0658, 0.1196, 0.6225], ["H", "8j", 0.1286, 0.2956, 0.2162], ["H", "8j", 0.174, 0.3641, 0.6572]], "relaxed_in": "r²SCAN+rVV10", "starting_structure": "a measured one from the Crystallography Open Database"}, "values": {"net_doping_per_cm3": [1e+18, 1e+19, 1e+20, 1e+21], "seebeck_coefficient_microvolt_per_K": {"300 K": [-583, -386, -196, -48], "600 K": [-663, -465, -269, -87], "900 K": [-701, -503, -305, -113]}, "seebeck_coefficient_with_scattering_by_density_of_states_microvolt_per_K": {"300 K": [-528, -331, -147, -20], "600 K": [-614, -416, -222, -55], "900 K": [-660, -462, -265, -81]}, "seebeck_coefficient_by_axis_microvolt_per_K": {"best conducting": {"300 K": [-585, -388, -199, -62], "600 K": [-671, -473, -277, -94], "900 K": [-705, -507, -309, -110]}, "second": {"300 K": [-583, -385, -196, -34], "600 K": [-656, -458, -261, -75], "900 K": [-695, -496, -299, -108]}, "third": {"300 K": [-578, -380, -188, -19], "600 K": [-650, -451, -255, -91], "900 K": [-704, -506, -310, -138]}}, "conductivity_over_relaxation_time_1e18_per_ohm_m_s": {"300 K": [0.014, 0.14, 1.4, 10], "600 K": [0.012, 0.12, 1.1, 8.6], "900 K": [0.0094, 0.094, 0.92, 7.3]}, "conductivity_over_relaxation_time_by_axis_1e18_per_ohm_m_s": {"best conducting": {"300 K": [0.02, 0.2, 2.0, 16], "600 K": [0.018, 0.17, 1.7, 14], "900 K": [0.015, 0.15, 1.4, 12]}, "second": {"300 K": [0.016, 0.16, 1.5, 11], "600 K": [0.013, 0.13, 1.2, 8.7], "900 K": [0.0099, 0.099, 0.96, 7.3]}, "third": {"300 K": [0.0061, 0.061, 0.59, 3.1], "600 K": [0.0046, 0.045, 0.44, 2.8], "900 K": [0.0036, 0.036, 0.35, 2.7]}}, "fermi_level_above_the_conduction_band_bottom_eV": {"300 K": [-0.11, -0.05, 0.02, 0.15], "600 K": [-0.28, -0.16, -0.04, 0.14], "900 K": [-0.48, -0.3, -0.11, 0.11]}, "conductivity_mass_in_electron_masses": {"300 K": [2.0, 2.0, 2.1, 2.8], "600 K": [2.4, 2.4, 2.5, 3.3], "900 K": [3.0, 3.0, 3.1, 3.8]}, "seebeck_mass_in_electron_masses": {"300 K": [2.0, 2.0, 2.0, 1.6], "600 K": [1.9, 1.9, 1.8, 1.5], "900 K": [1.7, 1.7, 1.6, 1.4]}, "highest_power_factor_over_relaxation_time_1e10_W_per_m_K2_s": {"300 K": 5.6, "600 K": 10, "900 K": 12}, "doping_at_that_power_factor_per_cm3": {"300 K": 2e+20, "600 K": 3e+20, "900 K": 4e+20}, "seebeck_coefficient_at_that_power_factor_microvolt_per_K": {"300 K": -151, "600 K": -174, "900 K": -185}, "gap_of_these_bands_eV": 4.78}, "ground_state": {"method": "r²SCAN+rVV10", "program": "dft", "energy_above_hull_meV_per_atom": 251, "magnetic_order": "none"}, "notes_on_the_results": {"notes": ["The bands are r²SCAN's, corrected by a fit to HSE06's own levels at 34 k-points. Near the edges the fit misses a point that is left out of it by about 6 meV, on average.", "The bands have a gap of 4.78 eV, against a gap of 3.80 eV in r²SCAN with spin–orbit coupling.", "Within 0.3 eV of their bottom, the conduction bands have minima at Γ (one valley) and at the zone-boundary point k = (1, 0, 0) (one valley, 0.21 eV higher). Here k is in the reciprocal axes of the conventional cell. Valleys with a barrier of under 15 meV between them count as one."]}, "run_times": {"this_property": ["r²SCAN single point, 2 runs (45 atoms): 8 s (24 k-points) and 10 s (80 k-points) on 16 vCPUs (AMD EPYC).", "r²SCAN single point with band energies, 2 runs (45 atoms, 24 k-points): 9 s (bands at 15 k-points) and 13 s (bands at 65 k-points) on 16 vCPUs (AMD EPYC).", "r²SCAN+SOC single point with band energies, 4 runs (45 atoms, 24 k-points): from 16 s (bands at 9 k-points) to 45 s (bands at 69 k-points) on 16 vCPUs (AMD EPYC), summing to 1.7 min.", "Gaussian-process model of a hybrid's correction to the bands, 3 runs: 1 to 2 s each on 4 vCPUs (AMD EPYC), summing to 4 s.", "HSE06+SOC single point with band energies, 2 runs (45 atoms, 9 k-points, light settings): 2.8 min (bands at 12 k-points) and 4.0 min (bands at 18 k-points) on 32 vCPUs (Intel Xeon).", "BoltzTraP2, band interpolation and Boltzmann transport (45 atoms, 15 bands, 67 irreducible k-points): 4 s on 4 vCPUs (AMD EPYC).", "BoltzTraP2, band interpolation and search for valleys (45 atoms, 15 bands, 67 irreducible k-points): 2 s on 4 vCPUs (AMD EPYC).", "Together these used 4.3 vCPU-hours."]}}